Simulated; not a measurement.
{"formula": "La2Pd6Ge", "space_group": "C2/m", "property": "relaxed structure and formation energy", "method": {"name": "r²SCAN", "program": "dft", "known_error": "On alloys and other crystals with few anions or none in our tests, it missed measured formation enthalpies by 0.05 eV per atom and volumes by 1.5% on average. Its competing phases and elements may have used any of our builds. Put on one zero, their energies agreed within 0.13 meV per atom in nine of ten, but about one magnetic run in fifty ended in another state."}, "notes": ["A learned potential took the relaxation's first steps, and DFT finished it. No distortion of lower symmetry was looked for, except any that an order of spins or orbitals brings, so the crystal may be unstable against one.", "The hull is built from a list of measured and predicted phases of these elements, in the same method. Most of those were relaxed by a learned potential and then loosely by DFT, which in a few left the potential's cell as it was.", "In our tests the cohesive energies of 22 transition metals missed by 0.4 eV per atom on average, and a compound carries its elements' errors in proportion.", "The states at the Fermi level are averaged over about 0.1 eV.", "A label such as Pd1 counts that element's sites, in the structure's order.", "The formation energy is relative to double hcp La, fcc Pd (ferromagnetic in r²SCAN, unlike the real metal; the moments lower that metal by about 10 meV per Pd atom) and diamond Ge."], "structure": {"cell": {"a": 9.948, "b": 5.709, "c": 6.214, "beta": 104.01}, "sites": [["La", "4i", 0.3628, 0, 0.1763], ["Pd", "4i", 0.1199, 0, 0.6915], ["Pd", "8j", 0.1374, 0.2554, 0.3124], ["Ge", "2a", 0, 0, 0]], "relaxed_in": "r²SCAN", "before_relaxation": {"source": "a calculated one from the Alexandria database", "space_group": "C2/m", "cell": {"a": 10.013, "b": 5.774, "c": 6.218, "beta": 103.77}, "sites": [["La", "4i", 0.3614, 0, 0.1748], ["Pd", "4i", 0.1219, 0, 0.6932], ["Pd", "8j", 0.1354, 0.2568, 0.3124], ["Ge", "2a", 0, 0, 0]]}}, "values": {"formation_energy_eV_per_atom": -0.813, "energy_above_hull_meV_per_atom": 40, "cohesive_energy_eV_per_atom": 4.85, "band_gap_eV": 0.0, "states_at_fermi_level_per_eV_per_atom": 0.55, "unenhanced_sommerfeld_coefficient_mJ_per_K2_per_mol_of_atoms": 1.3, "density_g_per_cm3": 9.59, "volume_Å3_per_atom": 19.02, "magnetic_order": "none", "dimensions_of_bonding": 3, "is_polar": false, "nearest_neighbours_Å": {"Pd–Ge": 2.49, "La–Pd": 2.96}, "neighbours": {"La": "11 Pd at 2.96 to 3.47 Å, 3 Ge (2 at 3.45 and 1 at 3.51 Å) and 3 La (1 at 3.89 and 2 at 3.95 Å)", "Pd1": "1 Ge at 2.49 Å, 7 Pd at 2.79 to 2.94 Å and 3 La (2 at 2.96 and 1 at 3.37 Å)", "Pd2": "1 Ge at 2.55 Å, 6 Pd at 2.79 to 2.94 Å and 4 La at 2.96 to 3.47 Å", "Ge": "6 Pd (2 at 2.49 and 4 at 2.55 Å) and 6 La (4 at 3.45 and 2 at 3.51 Å) [distorted icosahedron]"}, "lowest_mixture_of_other_formulas": [{"formula": "La4Pd12Ge", "space_group": "Im-3m", "share_of_atoms": 0.809, "formation_energy_eV_per_atom": -0.857, "structure_is_by_analogy": true}, {"formula": "LaPd3Ge2", "space_group": "C2/m", "share_of_atoms": 0.191, "formation_energy_eV_per_atom": -0.835, "structure_is_from": "Alexandria"}], "energy_above_that_mixture_meV_per_atom": 40}, "notes_on_the_results": {"notes": ["Another structure of this formula, one built by analogy with a form of La₂Pd₆Be, in space group R-3m, lies 37 meV per atom below the crystal. That structure has a formation energy of −0.850 eV per atom and 19.0 Å³ per atom, and is listed with 9 atoms in its primitive cell. On its own mesh of k-points, that structure's gap is zero in r²SCAN.", "The relaxed crystal is itself among the listed phases, one from Alexandria.", "No lower state came from starting with parallel spins."]}, "run_times": {"relaxation_and_ground_state": ["The learned potential PET-MAD, first guess at the structure, which DFT may not use (9 atoms): 10 s on 4 vCPUs (AMD EPYC).", "r²SCAN single point, 4 runs (9 atoms): from 11 s (180 k-points, light settings) to 23 s (180 k-points, spin-polarised, light settings) on 4 vCPUs (AMD EPYC), summing to 72 s.", "r²SCAN single point (9 atoms, 540 k-points): 14 s on 16 vCPUs (AMD EPYC).", "r²SCAN relaxation (9 atoms, 245 k-points, 6 steps): 16 s on 16 vCPUs (AMD EPYC).", "r²SCAN single point with band energies (9 atoms, 288 k-points, bands at 375 k-points): 17 s on 16 vCPUs (AMD EPYC).", "Together these used 18 vCPU-minutes."]}}